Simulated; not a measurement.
{"material": "amorphous Ge₀.₉Ga₀.₁O₁.₉₅ on monolayer WSe₂", "family": "amorphous insulators on monolayer channels", "design": {"channel": "WSe2", "host": "Ge", "guest": "Ga", "share": 0.1, "nitrogen": 0}, "what": "one cell of amorphous Ge₀.₉Ga₀.₁O₁.₉₅", "formula": "Ga4Ge35O76", "method": "Quenched from the melt with the learned potential PET-MAD, which also gave the vibrations, and relaxed with its cell in r²SCAN (our DFT code). The gap with vibrations is from one snapshot, so its difference from the gap at rest is noisy. A gap is at Γ. It passes over one filled level for every 20 anions, and up to as many empty ones that are spread over fewer than ten atoms. The optical permittivity is from r²SCAN in VASP.", "check_against_measurements": {"summary": "This method failed its check, against 20 barriers for holes by photoemission on MoS₂ and WS₂ of one or more layers. A change of insulator was 1.31 eV off (root mean square), where 0.5 was allowed and predicting no change gives 1.28. The values were 1.0 eV off, and the worst, one each of TiO₂ and ZnO, 2.5 eV. Three changes of channel on silica were 0.95 eV off, against 0.57. Six conduction edges by internal photoemission were from 0.4 eV too low to 1.4 eV too high. These figures are from before hydrogen was tethered to the anions in the melt. The channel's gap, which the barrier for electrons subtracts, is unchecked, as are the density, the permittivity and the bonds.", "properties": {}}, "caveats": ["By our own rule, a cell is partly crystallised if its cations' strongest Bragg peak is over half a perfect crystal's. Glassy ones have 0.15 to 0.4 of it, and some lie between.", "The hybrid's gaps of these glasses can miss those of real films by about 2 eV either way. Silica's is 9.9 eV against a measured 8.9 (Afanas'ev and Stesmans, 2000)."], "quench_ps": 15.0, "partly_crystallised": false, "density_g_cm3": 3.668, "optical_permittivity_zz": 2.596, "gap_ev": {"r2scan": 3.667, "hse06": 4.871, "dielectric_dependent_pbe0": 7.073, "dielectric_dependent_pbe0_with_vibrations": 6.547}, "cations": {"Ga": {"anions_around": 4.0, "median_bond_angstrom": 1.815}, "Ge": {"anions_around": 4.029, "median_bond_angstrom": 1.749}}, "largest_force_left_ev_angstrom": 0.024, "structure_from_learned_potential": {"lattice_angstrom": [[12.23, 0.0, 0.0], [0.0, 12.23, 0.0], [0.0, 0.0, 12.23]], "sites_fractional": [["O", 0.932, 0.9264, 0.4371], ["Ga", 0.45, 0.6941, 0.9281], ["O", 0.233, 0.7551, 0.0902], ["O", 0.6968, 0.297, 0.6927], ["Ge", 0.8765, 0.8015, 0.6875], ["O", 0.9771, 0.7224, 0.4707], ["Ge", 0.8554, 0.3254, 0.1602], ["O", 0.9827, 0.5275, 0.3426], ["Ge", 0.7776, 0.2612, 0.58], ["O", 0.0437, 0.5111, 0.63], ["O", 0.442, 0.6257, 0.6775], ["Ge", 0.6388, 0.2476, 0.0258], ["O", 0.1748, 0.9663, 0.0221], ["Ge", 0.8554, 0.7986, 0.4383], ["O", 0.7547, 0.8566, 0.3494], ["O", 0.0289, 0.1308, 0.7843], ["Ge", 0.6191, 0.0673, 0.581], ["Ge", 0.2618, 0.2833, 0.3316], ["O", 0.3223, 0.2706, 0.4722], ["Ge", 0.2877, 0.9308, 0.5342], ["O", 0.3391, 0.9702, 0.4062], ["O", 0.3122, 0.1516, 0.9904], ["O", 0.6138, 0.4942, 0.7847], ["O", 0.0512, 0.0848, 0.5506], ["O", 0.3494, 0.0053, 0.174], ["Ge", 0.0276, 0.9385, 0.5392], ["O", 0.6048, 0.3787, 0.9813], ["O", 0.5881, 0.7157, 0.8314], ["Ge", 0.0419, 0.9166, 0.0453], ["O", 0.1568, 0.1598, 0.1486], ["O", 0.7853, 0.647, 0.4028], ["Ge", 0.2387, 0.484, 0.1628], ["O", 0.3733, 0.2665, 0.6899], ["O", 0.9668, 0.9458, 0.9257], ["O", 0.7902, 0.4138, 0.2487], ["O", 0.3645, 0.2322, 0.2477], ["O", 0.2687, 0.3911, 0.062], ["Ge", 0.6524, 0.6364, 0.4586], ["Ge", 0.3988, 0.9282, 0.2839], ["O", 0.9375, 0.4014, 0.0671], ["O", 0.6056, 0.5197, 0.3903], ["Ge", 0.3425, 0.7292, 0.702], ["Ge", 0.9423, 0.0813, 0.8881], ["O", 0.5096, 0.147, 0.536], ["Ga", 0.8452, 0.548, 0.2922], ["Ge", 0.0583, 0.6372, 0.3884], ["O", 0.5216, 0.379, 0.5443], ["O", 0.8051, 0.3612, 0.8769], ["O", 0.2044, 0.3291, 0.8388], ["O", 0.9811, 0.1679, 0.9956], ["O", 0.7307, 0.7681, 0.0138], ["Ge", 0.0148, 0.138, 0.1344], ["O", 0.213, 0.6734, 0.6786], ["O", 0.8441, 0.6421, 0.1759], ["Ge", 0.0194, 0.1811, 0.6543], ["Ge", 0.174, 0.561, 0.6005], ["O", 0.0188, 0.7781, 0.0696], ["O", 0.6152, 0.168, 0.9118], ["O", 0.9445, 0.6893, 0.7415], ["O", 0.7473, 0.3533, 0.4753], ["Ge", 0.6202, 0.8753, 0.393], ["Ge", 0.7314, 0.4148, 0.7663], ["O", 0.7953, 0.7944, 0.5707], ["Ge", 0.7555, 0.6379, 0.068], ["Ge", 0.9507, 0.5484, 0.7297], ["O", 0.4799, 0.4206, 0.1651], ["O", 0.1453, 0.2533, 0.6269], ["O", 0.5675, 0.7444, 0.4231], ["O", 0.7452, 0.1271, 0.5452], ["O", 0.6323, 0.5769, 0.1071], ["O", 0.1184, 0.5558, 0.1251], ["O", 0.4608, 0.7562, 0.0614], ["O", 0.1033, 0.7243, 0.2831], ["Ge", 0.6138, 0.3854, 0.4332], ["Ge", 0.5379, 0.4856, 0.0501], ["O", 0.2763, 0.0597, 0.5934], ["O", 0.3719, 0.7891, 0.2736], ["O", 0.1597, 0.1944, 0.3738], ["O", 0.1546, 0.879, 0.5146], ["O", 0.6353, 0.9402, 0.916], ["Ge", 0.253, 0.0666, 0.0891], ["O", 0.8248, 0.4936, 0.6904], ["Ge", 0.6739, 0.0586, 0.8448], ["Ga", 0.256, 0.284, 0.9678], ["O", 0.768, 0.2399, 0.0847], ["Ge", 0.892, 0.4548, 0.9451], ["O", 0.1747, 0.595, 0.4625], ["Ge", 0.1133, 0.6984, 0.1434], ["O", 0.2621, 0.4528, 0.6347], ["O", 0.9747, 0.9048, 0.669], ["O", 0.8131, 0.0904, 0.8297], ["O", 0.9881, 0.9982, 0.1528], ["Ge", 0.2462, 0.3308, 0.7057], ["O", 0.3652, 0.838, 0.6101], ["O", 0.9467, 0.2302, 0.2182], ["Ge", 0.6897, 0.8119, 0.8865], ["O", 0.5684, 0.2901, 0.3386], ["O", 0.3417, 0.5809, 0.1869], ["O", 0.4519, 0.5475, 0.9557], ["O", 0.9961, 0.4904, 0.8535], ["Ge", 0.5773, 0.6142, 0.7171], ["O", 0.7837, 0.8435, 0.7867], ["O", 0.5416, 0.9435, 0.2946], ["Ga", 0.2034, 0.1572, 0.5106], ["O", 0.6583, 0.6205, 0.6015], ["O", 0.6084, 0.0455, 0.7201], ["Ge", 0.3574, 0.7192, 0.1508], ["O", 0.5484, 0.1987, 0.1252], ["O", 0.9165, 0.2688, 0.6144], ["O", 0.3553, 0.7623, 0.8381], ["Ge", 0.4921, 0.2892, 0.2178], ["O", 0.2217, 0.4126, 0.2886], ["O", 0.8099, 0.5717, 0.9522], ["Ge", 0.4376, 0.2658, 0.5621], ["O", 0.6072, 0.9422, 0.5188]]}, "structure_after_r2scan": {"lattice_angstrom": [[12.368, -0.022, -0.314], [-0.022, 12.159, 0.241], [-0.314, 0.241, 12.163]], "sites_fractional": [["O", 0.9214, 0.9333, 0.4389], ["Ga", 0.4584, 0.6985, 0.9294], ["O", 0.2315, 0.758, 0.0859], ["O", 0.7037, 0.2996, 0.6991], ["Ge", 0.8819, 0.7983, 0.6889], ["O", 0.9762, 0.7281, 0.4529], ["Ge", 0.8565, 0.319, 0.1743], ["O", 0.9834, 0.5225, 0.3519], ["Ge", 0.7758, 0.2671, 0.585], ["O", 0.0523, 0.5077, 0.6468], ["O", 0.4462, 0.6267, 0.6796], ["Ge", 0.6395, 0.2434, 0.0348], ["O", 0.1644, 0.9713, 0.014], ["Ge", 0.8528, 0.8007, 0.4346], ["O", 0.7455, 0.8566, 0.3472], ["O", 0.028, 0.135, 0.7866], ["Ge", 0.6144, 0.07, 0.5778], ["Ge", 0.2597, 0.2765, 0.3231], ["O", 0.3149, 0.2716, 0.4674], ["Ge", 0.2802, 0.9305, 0.5276], ["O", 0.3226, 0.9662, 0.3963], ["O", 0.3064, 0.1539, 0.9854], ["O", 0.6242, 0.4951, 0.7916], ["O", 0.0475, 0.0885, 0.5505], ["O", 0.3443, 0.0022, 0.168], ["Ge", 0.0231, 0.9419, 0.5395], ["O", 0.612, 0.3776, 0.9871], ["O", 0.5963, 0.7175, 0.8309], ["Ge", 0.0358, 0.9193, 0.0432], ["O", 0.1561, 0.1636, 0.1386], ["O", 0.7802, 0.6389, 0.405], ["Ge", 0.236, 0.4841, 0.1549], ["O", 0.3732, 0.2574, 0.6857], ["O", 0.9522, 0.9527, 0.9258], ["O", 0.7933, 0.4055, 0.2596], ["O", 0.3631, 0.2318, 0.2439], ["O", 0.2679, 0.3988, 0.0521], ["Ge", 0.6509, 0.6329, 0.4597], ["Ge", 0.3922, 0.9261, 0.2845], ["O", 0.9378, 0.3981, 0.0848], ["O", 0.5904, 0.5225, 0.3909], ["Ge", 0.3485, 0.7295, 0.7003], ["Ge", 0.9355, 0.0909, 0.8852], ["O", 0.4974, 0.1372, 0.5244], ["Ga", 0.8434, 0.5416, 0.3035], ["Ge", 0.057, 0.6381, 0.384], ["O", 0.5196, 0.3682, 0.5445], ["O", 0.8098, 0.3602, 0.8887], ["O", 0.2095, 0.3338, 0.829], ["O", 0.9698, 0.1743, 0.9958], ["O", 0.7412, 0.7694, 0.0137], ["Ge", 0.0145, 0.1386, 0.1347], ["O", 0.2205, 0.6687, 0.6879], ["O", 0.849, 0.6392, 0.1851], ["Ge", 0.0204, 0.184, 0.6527], ["Ge", 0.1761, 0.5614, 0.6065], ["O", 0.0155, 0.7787, 0.0637], ["O", 0.6193, 0.1661, 0.9198], ["O", 0.9553, 0.6879, 0.7478], ["O", 0.7412, 0.3663, 0.4818], ["Ge", 0.6179, 0.8775, 0.3985], ["Ge", 0.739, 0.4166, 0.7718], ["O", 0.8027, 0.783, 0.5683], ["Ge", 0.7636, 0.6367, 0.0706], ["Ge", 0.9602, 0.5456, 0.741], ["O", 0.4824, 0.4212, 0.1608], ["O", 0.1455, 0.2529, 0.6219], ["O", 0.5673, 0.7453, 0.4276], ["O", 0.7358, 0.1366, 0.5456], ["O", 0.6405, 0.5763, 0.1052], ["O", 0.116, 0.5565, 0.1136], ["O", 0.4602, 0.7536, 0.0647], ["O", 0.1103, 0.7181, 0.2766], ["Ge", 0.606, 0.3863, 0.4343], ["Ge", 0.5461, 0.4845, 0.0484], ["O", 0.2745, 0.0577, 0.5868], ["O", 0.3745, 0.7853, 0.2729], ["O", 0.1585, 0.186, 0.3624], ["O", 0.1461, 0.8816, 0.5144], ["O", 0.6469, 0.9408, 0.9087], ["Ge", 0.2465, 0.0676, 0.0825], ["O", 0.8339, 0.4935, 0.6973], ["Ge", 0.6738, 0.0669, 0.842], ["Ga", 0.2538, 0.2888, 0.9648], ["O", 0.7659, 0.232, 0.1031], ["Ge", 0.8965, 0.4535, 0.9576], ["O", 0.1713, 0.6039, 0.4693], ["Ge", 0.1143, 0.6979, 0.1364], ["O", 0.2671, 0.4516, 0.6259], ["O", 0.9769, 0.9045, 0.6702], ["O", 0.8088, 0.1022, 0.8172], ["O", 0.9939, 0.9961, 0.1543], ["Ge", 0.2518, 0.3279, 0.6985], ["O", 0.3635, 0.8346, 0.5992], ["O", 0.9519, 0.2199, 0.2267], ["Ge", 0.6998, 0.8131, 0.8821], ["O", 0.5686, 0.2884, 0.3398], ["O", 0.3386, 0.5787, 0.1866], ["O", 0.4605, 0.5499, 0.9496], ["O", 0.0014, 0.4871, 0.8708], ["Ge", 0.5819, 0.6155, 0.7199], ["O", 0.7881, 0.8403, 0.78], ["O", 0.5317, 0.9516, 0.3049], ["Ga", 0.194, 0.1577, 0.5068], ["O", 0.6578, 0.6137, 0.6041], ["O", 0.5989, 0.0616, 0.7184], ["Ge", 0.3565, 0.7185, 0.1494], ["O", 0.5433, 0.1969, 0.127], ["O", 0.9161, 0.2719, 0.6113], ["O", 0.3689, 0.7724, 0.8326], ["Ge", 0.4902, 0.2875, 0.2163], ["O", 0.2163, 0.4068, 0.2782], ["O", 0.8177, 0.5726, 0.9584], ["Ge", 0.4325, 0.2568, 0.5577], ["O", 0.6192, 0.9408, 0.5257]]}, "run_times": ["r²SCAN and HSE06 on the channel in our DFT code, 2 runs (3 to 12 atoms): 24 to 45 s each on 16 vCPUs (AMD EPYC, Intel Xeon).", "melt, quench and vibrations of the glass with PET-MAD, 6 runs (115 atoms): 2,161 to 2,364 s each on 4 vCPUs (AMD EPYC).", "r²SCAN relaxation of the glass in our DFT code, 6 runs (115 atoms): 174 to 769 s each on 16 vCPUs (AMD EPYC, Intel Xeon).", "levels of the glass in our DFT code, once with HSE06 and twice with dielectric-dependent PBE0, 6 runs (115 atoms): 509 to 985 s each on 16 vCPUs (AMD EPYC, Intel Xeon).", "melt and quench of the film with PET-MAD, 16 runs (142 atoms): 1,406 to 2,376 s each on 4 vCPUs (AMD EPYC, Intel Xeon).", "relaxation of the sheet on the film with PET-MAD and D3, 16 runs (178 atoms): 425 to 786 s each on 4 vCPUs (AMD EPYC).", "r²SCAN+rVV10 relaxation of the stack in our DFT code, 16 runs (178 atoms): 83 to 462 s each on 16 vCPUs (AMD EPYC, Intel Xeon)."]}